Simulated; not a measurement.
{"formula": "HgCd4S5", "space_group": "R3m", "property": "orbital make-up of the electronic states", "method": {"name": "r²SCAN+rVV10, with Löwdin's projections of the states", "program": "our DFT code", "known_error": "In our tests on 61 crystals, our DFT code and VASP agreed within 0.05 eV on a centre and 1 point on a share nine times in ten, but another choice of orbitals often changes a share by 10 to 60% of itself, and typically moves a centre by 0.1 eV, or by 0.3 for an early metal's d and 0.7 for a metal's p."}, "notes": ["Our DFT code projects the states on free atoms' orbitals, made orthogonal by Löwdin's method, and our own script averages over energy, so counts and shares are approximate.", "A shell's centre is the mean energy of the middle 80% of its filled states, over all its element's atoms, and its marks are the means around their 10% and 90% points. Its count includes its share of the bonds, so a formally empty shell has one too.", "In our tests against measurement (in arXiv:1505.05245 and arXiv:2007.11150), r²SCAN put the d states of Zn and Cd 1.6 to 3.2 eV too high.", "Energies are from the valence-band top, and states are counted down to −17 eV. A shell may have gaps between its marks, so its centre is a mean and needn't be a level. Weight in a distant band can pull a mark far out, and the centre too.", "The shares of the highest filled and the lowest empty state are means over any states that are degenerate with them. Those within 0.3 eV can differ, since a flatter band nearby can outweigh that state.", "These states are calculated without spin–orbit coupling, which would split Hg 5d.", "The remaining notes are on the crystal's structure and ground state.", "Without spin–orbit coupling, a narrow gap in r²SCAN+rVV10 of a compound of Sb, Te, Hg or Tl can be too wide as well as too narrow."], "caution": "Some of these results are doubtful; see the notes after them.", "values": {"filled_shells": {"Hg 5d": {"electrons_per_atom": 10.0, "centre_eV": -6.21, "lower_mark_eV": -6.7, "upper_mark_eV": -4.5}, "Cd 4d": {"electrons_per_atom": 10.0, "centre_eV": -7.82, "lower_mark_eV": -8.1, "upper_mark_eV": -7.2}, "S 3p": {"electrons_per_atom": 5.2, "centre_eV": -2.29, "lower_mark_eV": -5.4, "upper_mark_eV": -0.8}}, "shares_within_0.3_eV_of_the_valence_band_top_percent": {"S 3p": 86, "Hg 5d": 9, "Cd 4d": 3, "the rest": 2}, "shares_within_0.3_eV_of_the_conduction_band_bottom_percent": {"S 3p": 15, "the rest": 84}, "shares_of_the_highest_filled_state_percent": {"S 3p": 86, "Hg 5d": 11, "Cd 4d": 2, "the rest": 1}, "shares_of_the_lowest_empty_state_percent": {"S 3p": 5, "the rest": 95}}, "structure": {"cell": {"a": 4.145, "c": 50.699}, "sites": [["Hg", "3a", 0, 0, 0], ["Cd", "3a", 0, 0, 0.1997], ["Cd", "3a", 0, 0, 0.3999], ["Cd", "3a", 0, 0, 0.5994], ["Cd", "3a", 0, 0, 0.7998], ["S", "3a", 0, 0, 0.0503], ["S", "3a", 0, 0, 0.2497], ["S", "3a", 0, 0, 0.45], ["S", "3a", 0, 0, 0.6494], ["S", "3a", 0, 0, 0.8498]], "relaxed_in": "r²SCAN+rVV10", "starting_structure": "a calculated one from the Alexandria database"}, "ground_state": {"method": "r²SCAN+rVV10", "program": "our DFT code", "energy_above_hull_meV_per_atom": 12, "magnetic_order": "none"}, "notes_on_the_results": {"notes": ["The rest of the states lies in shells that aren't named, such as most elements' outer s, or in no orbital, as between the atoms. At the conduction-band bottom it is so large that the named shells are a poor description. Most metals' empty p shells aren't projected on, so their neighbours' counts and shares take in part of that weight."]}, "run_times": {"this_property": ["Our DFT code, r²SCAN+rVV10 single point with density of states (10 atoms, 8×8×8 k-mesh, 16×16×16 k-mesh for the density of states): 53 s on 16 vCPUs (AMD EPYC)."]}}